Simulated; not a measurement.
{"formula": "Ca2Os2Ge2C", "space_group": "C2/m", "property": "Mössbauer parameters", "of": {"nucleus": "189Os"}, "method": {"name": "r²SCAN", "program": "dft", "known_error": "These runs use's own PAW data, which differ from the ground state's."}, "notes": ["The parameters are for atoms at rest. Velocities are for the γ ray of 36.2 keV. The coupling is eQVzz, for the ground level's tabulated quadrupole moment Q of +860 mb (Stone, IAEA, INDC(NDS)-0833, 2021).", "The isomer shift is against a source of ¹⁸⁹Ir, from the density at the nucleus by a straight line that is fitted to the measured shifts of 5 sites. So few sites, none of them in an alloy, make the known error itself unsure, and three of them are complex ions, which we calculated in salts of our own choice. We haven't compared this nucleus's calculated couplings with measured ones.", "Spin–orbit coupling is left out, which can move the gradients at and beside Os. In our tests it moved some heavy elements' by next to nothing, and Bi's in Bi₂Se₃ by over half."], "structure": {"cell": {"a": 11.068, "b": 4.141, "c": 7.143, "beta": 129.03}, "sites": [["Ca", "4i", 0.4334, 0, 0.7051], ["Os", "4i", 0.1988, 0, 0.0886], ["Ge", "4i", 0.1566, 0, 0.7045], ["C", "2a", 0, 0, 0]], "relaxed_in": "r²SCAN", "starting_structure": "a calculated one, made by putting other elements into a structure from the Materials Project or the Crystallography Open Database and relaxing it with the learned potential PET-OMat"}, "values": {"sites": {"Os": {"isomer_shift_mm_per_s": -0.32, "quadrupole_coupling_mm_per_s": -4.04, "Vzz_1e21_V_per_m2": -5.68, "asymmetry": 0.2, "Vzz_axis": "at 32° to its shortest bond (to C)"}}}, "ground_state": {"method": "r²SCAN", "program": "dft", "energy_above_hull_meV_per_atom": 0, "magnetic_order": "none"}, "notes_on_the_results": {"notes": ["By Löwdin's projections in the DFT code, Os's d orbitals hold 7.05 electrons, and dxy + dx²−y² − (dxz + dyz)/2 − dz² is +0.19, with z along the axis of Vzz. These counts move charge from anions to cations, so they compare only between sites with like neighbours, and to about 0.03 electron. A positive imbalance makes Vzz more positive, but uneven p orbitals, which aren't counted, often outweigh it."]}, "run_times": {"this_property": ["r²SCAN single point with electric field gradients (7 atoms, 3,200 k-points): 31 s on 16 vCPUs (Intel Xeon).", "r²SCAN single point with electric field gradients on a coarser k-mesh as a check (7 atoms, 1,512 k-points): 2.5 min on 4 vCPUs (Intel Xeon).", "r²SCAN single point (7 atoms, 720 k-points): 13 s on 16 vCPUs (Intel Xeon).", "Together these used 22 vCPU-minutes."]}}